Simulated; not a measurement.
{"formula": "W6Mo5Mn", "space_group": "P-1", "property": "relaxed structure and formation energy", "method": {"name": "r²SCAN", "program": "dft", "known_error": "On magnetic metals in our tests, it missed measured formation enthalpies by 0.08 eV per atom and volumes by 2% on average. Its competing phases and elements may have used any of our builds. Put on one zero, their energies agreed within 0.13 meV per atom in nine of ten, but about one magnetic run in fifty ended in another state."}, "notes": ["A learned potential took the relaxation's first steps, and DFT finished it. No distortion of lower symmetry was looked for, except any that an order of spins or orbitals brings, so the crystal may be unstable against one.", "The values with spin–orbit coupling rest on a further run, with no atom moved and the spins started along c. All the others leave it out.", "The hull is built from a list of measured and predicted phases of these elements, in the same method. Most of those were relaxed by a learned potential and then loosely by DFT, which in a few left the potential's cell as it was.", "In our tests the cohesive energies of 22 transition metals missed by 0.4 eV per atom on average, and a compound carries its elements' errors in proportion.", "The states at the Fermi level are averaged over about 0.1 eV.", "A label such as W1 counts that element's sites, in the structure's order.", "The formation energy is relative to bcc W, bcc Mo and antiferromagnetic δ-Mn (lower in r²SCAN than its usual form).", "Our list of phases has no other structure of this formula, so none was compared.", "r²SCAN can give a metal moments that are too large, or that the real one lacks, and can choose the wrong order."], "values": {"formation_energy_eV_per_atom": 0.041, "energy_above_hull_meV_per_atom": 48, "cohesive_energy_eV_per_atom": 6.56, "band_gap_eV": 0.0, "states_at_fermi_level_per_eV_per_atom": 0.51, "unenhanced_sommerfeld_coefficient_mJ_per_K2_per_mol_of_atoms": 1.21, "density_g_per_cm3": 14.52, "volume_Å3_per_atom": 15.6, "magnetic_order": "antiferromagnetic", "kind_of_order_is_decided_in_this_method": true, "net_moment_μB_per_formula_unit": 0.0, "formation_energy_with_spin_orbit_eV_per_atom": 0.049, "band_gap_with_spin_orbit_eV": 0.0, "states_at_fermi_level_with_spin_orbit_per_eV_per_atom": 0.5, "dimensions_of_bonding": 3, "is_polar": false, "nearest_neighbours_Å": {"W–Mo": 2.7, "W–W": 2.7, "Mo–Mn": 2.73}, "neighbours": {"W1": "7 Mo (4 at 2.70 to 2.77 and 3 at 3.14 to 3.17 Å), 6 W (4 at 2.71 to 2.76 and 2 at 3.14 to 3.15 Å) and 1 Mn at 3.12 Å", "W2": "6 W (4 at 2.71 to 2.74 and 2 at 3.14 to 3.15 Å), 7 Mo (3 at 2.71 to 2.73 and 4 at 3.15 to 3.16 Å) and 1 Mn at 2.73 Å", "W3": "6 W (4 at 2.70 to 2.76 and 2 at 3.15 Å), 6 Mo (3 at 2.71 to 2.73 and 3 at 3.15 to 3.18 Å) and 2 Mn at 2.75 and 3.12 Å", "Mo1": "8 W (4 at 2.70 to 2.71 and 4 at 3.15 to 3.18 Å), 4 Mo (2 at 2.71 and 2 at 3.15 Å) and 2 Mn at 2.73 Å", "Mo2": "8 W (4 at 2.71 to 2.77 and 4 at 3.14 to 3.15 Å), 5 Mo (4 at 2.71 to 2.73 and 1 at 3.20 Å) and 1 Mn at 3.12 Å", "Mo3": "8 W (4 at 2.70 to 2.73 and 4 at 3.15 to 3.17 Å), 5 Mo (3 at 2.72 to 2.73 and 2 at 3.14 to 3.15 Å) and 1 Mn at 2.74 Å", "Mn": "6 Mo (2 at 2.73, 2 at 2.74 and 2 at 3.12 Å) and 8 W (2 at 2.73, 2 at 2.75 and 4 at 3.12 Å)"}, "lowest_mixture_of_other_formulas": [{"formula": "WMo", "space_group": "Pm-3m", "share_of_atoms": 0.806, "formation_energy_eV_per_atom": -0.008, "structure_is_from": "OQMD"}, {"formula": "W7Mo", "space_group": "R-3m", "share_of_atoms": 0.111, "formation_energy_eV_per_atom": -0.003, "structure_is_from": "Alexandria"}, {"formula": "Mn", "share_of_atoms": 0.083}], "energy_above_that_mixture_meV_per_atom": 48}, "structure": {"cell": {"a": 5.224, "b": 5.452, "c": 6.859, "alpha": 82.49, "beta": 78.03, "gamma": 79.94}, "sites": [["W", "2i", 0.1637, 0.0872, 0.3302], ["W", "2i", 0.1667, 0.5834, 0.334], ["W", "2i", 0.4947, 0.7481, 0.9998], ["Mo", "1a", 0, 0, 0], ["Mo", "2i", 0.3305, 0.1693, 0.6694], ["Mo", "2i", 0.3344, 0.6683, 0.6653], ["Mn", "1c", 0, 0.5, 0]], "relaxed_in": "r²SCAN", "before_relaxation": {"source": "a calculated one from the Alexandria database", "space_group": "P-1", "cell": {"a": 5.233, "b": 5.481, "c": 6.886, "alpha": 82.43, "beta": 78.15, "gamma": 79.8}, "sites": [["W", "2i", 0.1643, 0.0864, 0.3304], ["W", "2i", 0.1662, 0.5833, 0.3321], ["W", "2i", 0.4974, 0.7483, 0.9996], ["Mo", "1a", 0, 0, 0], ["Mo", "2i", 0.3307, 0.1686, 0.6692], ["Mo", "2i", 0.333, 0.6668, 0.667], ["Mn", "1c", 0, 0.5, 0]]}}, "run_times": {"relaxation_and_ground_state": ["The learned potential PET-OMat, first guess at the structure, which DFT may not use (12 atoms): 9 s on 4 vCPUs (AMD EPYC).", "r²SCAN single point (12 atoms, 60 k-points, spin-polarised): 22 s on 4 vCPUs (AMD EPYC).", "r²SCAN single point, 17 runs (spin-polarised): from 13 s (12 atoms, 200 k-points, light settings) to 72 s (24 atoms, 270 k-points) on 16 vCPUs, summing to 8.0 min.", "r²SCAN relaxation, 5 runs (spin-polarised): from 45 s (12 atoms, 224 k-points, 7 steps) to 98 s (24 atoms, 270 k-points, 5 steps) on 16 vCPUs (AMD EPYC), summing to 5.5 min.", "r²SCAN single point with band energies (24 atoms, 270 k-points, bands at 292 k-points, spin-polarised): 3.4 min on 16 vCPUs (AMD EPYC).", "r²SCAN single point with density of states (24 atoms, 54 k-points, 432-point k-mesh for the density of states, spin-polarised): 59 s on 16 vCPUs (AMD EPYC).", "r²SCAN+SOC single point with density of states (24 atoms, 54 k-points, 432-point k-mesh for the density of states): 4.4 min on 16 vCPUs (AMD EPYC).", "Together these used 6.0 vCPU-hours."]}}